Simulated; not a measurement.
{"formula": "Y2AuSn", "space_group": "Amm2", "property": "electric field gradients and quadrupole couplings", "method": {"name": "r²SCAN", "program": "dft", "known_error": "These runs use's own PAW data, which differ from the ground state's."}, "notes": ["The gradients are for atoms at rest. Vzz is the tensor's principal value of largest size. A coupling is the size of eQVzz/h, for the isotope's tabulated quadrupole moment Q (Stone, IAEA, INDC(NDS)-0833, 2021). A site's number counts its element's sites in the structure's order.", "Spin–orbit coupling is left out, which can move the gradients at and beside Au and Sn. In our tests it moved some heavy elements' by next to nothing, and Bi's in Bi₂Se₃ by over half."], "caution": "Some of these results are doubtful; see the notes after them.", "values": {"sites": {"Y1": {"Vzz_1e21_V_per_m2": -1.45, "asymmetry": 0.2}, "Y2": {"Vzz_1e21_V_per_m2": -2.62, "asymmetry": 0.3}, "Au": {"Vzz_1e21_V_per_m2": -9.1, "asymmetry": 0.73, "Vzz_axis": "along c (towards a neighbouring Y)", "isotope": "197Au", "quadrupole_coupling_size_MHz": 120, "highest_NQR_line_MHz": 65.3}, "Sn": {"Vzz_1e21_V_per_m2": -7.17, "asymmetry": 0.23}}}, "structure": {"cell": {"a": 4.394, "b": 4.221, "c": 11.234}, "sites": [["Y", "2a", 0, 0, 0], ["Y", "2b", 0.5, 0, 0.2804], ["Au", "2a", 0, 0, 0.7341], ["Sn", "2b", 0.5, 0, 0.562]], "relaxed_in": "r²SCAN", "starting_structure": "a calculated one from the Open Quantum Materials Database"}, "ground_state": {"method": "r²SCAN", "program": "dft", "energy_above_hull_meV_per_atom": 17, "magnetic_order": "none"}, "notes_on_the_results": {"notes": ["By Löwdin's projections in the DFT code, Au's d orbitals hold 9.56 electrons, and dxy + dx²−y² − (dxz + dyz)/2 − dz² is +0.02, with z along the axis of Vzz. These counts move charge from anions to cations, so they compare only between sites with like neighbours, and to about 0.03 electron. A positive imbalance makes Vzz more positive, but uneven p orbitals, which aren't counted, often outweigh it.", "The gradient at Au is less sure than the known error says. Those of linear gold(I) were 11 to 38% too small, and those of square-planar gold(III) up to 1.9 mm/s off, most of all where the measured one is near zero.", "At Y1, Y2 and Sn, a coarser mesh of k-points may change the gradient by up to a quarter, or by 0.04 × 10²¹ V/m² where it is small."]}, "run_times": {"this_property": ["r²SCAN single point with electric field gradients (4 atoms, 9,600 k-points): 3.0 min on 4 vCPUs (Intel Xeon).", "r²SCAN single point with electric field gradients on a coarser k-mesh as a check (4 atoms, 3,900 k-points): 89 s on 4 vCPUs (Intel Xeon).", "r²SCAN single point (4 atoms, 2,112 k-points): 55 s on 4 vCPUs (AMD EPYC).", "Together these used 22 vCPU-minutes."]}}